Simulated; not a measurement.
{"formula": "MgAl2Se4", "space_group": "R-3m", "property": "phonon spectrum", "method": {"name": "harmonic phonons by finite displacements in r²SCAN+rVV10", "program": "The DFT code for the forces and phonopy 4.13 for the interpolation, with our own scripts for the force constants and sums", "known_error": "In our tests of r²SCAN on insulators without moments, the highest optical frequency at Γ, without any longitudinal shift, was typically 1.3% from the measured one (91 crystals) and the entropy at 298 K 1.2% (62), with nine in ten within about 6 and 4%, but one soft polar mode was 30% too low."}, "notes": ["The force constants are from frozen waves at 8 distinct wavevectors, on a superlattice that is at least 15 Å across.", "The LO–TO splitting is from Born charges and ε∞ found by perturbation theory with r²SCAN.", "The sums over the modes are given whether or not the crystal survives to each temperature, and leave out anharmonicity and thermal expansion.", "An instability between the calculated wavevectors could be missed, as could a weak one to a uniform strain.", "The Debye temperature is that of a Debye spectrum with the same mean frequency, and can lie far from the usual one, which rests on the sound waves.", "The dispersion's lines are in the reciprocal axes of the conventional cell, and run from Γ up to the wave that doubles the primitive cell. A point with * is interpolated, which is least sure for the lowest branches, and can make a real mode imaginary. At ζ = 0 the longitudinal modes have their shift for that direction.", "Wavevectors q are in the reciprocal axes of the conventional cell.", "The remaining notes are on the crystal's structure and ground state.", "The gap in r²SCAN+rVV10 is typically 20 to 30% too narrow, by our tests."], "caution": "The crystal's structure or ground state is in some doubt; see the notes after the results.", "values": {"has_imaginary_modes": false, "highest_frequency_cm-1": 481, "optical_frequencies_at_gamma_cm-1": [42, 42, 50, 50, 94, 106, 106, 172, 207, 253, 253, 284, 284, 284, 284, 308, 453, 480], "frequencies_at_zone_boundary_cm-1": {"q = (0, 0, 3/2)": [16, 16, 31, 35, 35, 52, 52, 86, 106, 106, 175, 207, 253, 253, 284, 284, 284, 284, 324, 480, 480], "q = (1/2, 0, 1/2)": [63, 93, 95, 97, 101, 102, 123, 128, 134, 159, 197, 203, 229, 258, 266, 268, 300, 345, 348, 419, 421], "q = (0, 1/2, 1)": [63, 93, 95, 97, 100, 104, 123, 130, 133, 159, 196, 204, 229, 258, 265, 269, 300, 339, 355, 415, 422]}, "dispersion_cm-1": {"(ζ, 0, 0)": {"ζ = 0": [0, 0, 0, 42, 42, 50, 51, 94, 106, 106, 172, 207, 253, 258, 284, 284, 284, 308, 356, 453, 480], "ζ = 3/8*": [60, 81, 91, 92, 99, 102, 121, 133, 138, 152, 189, 196, 229, 258, 268, 269, 296, 340, 355, 415, 426], "ζ = 3/4": [52, 56, 77, 79, 84, 109, 115, 116, 123, 139, 175, 189, 246, 255, 273, 274, 286, 342, 343, 426, 439], "ζ = 9/8*": [31, 32, 54, 55, 63, 77, 82, 93, 109, 118, 173, 198, 253, 269, 279, 280, 282, 313, 340, 452, 464], "ζ = 3/2": [63, 93, 95, 97, 100, 104, 123, 130, 133, 159, 196, 204, 229, 258, 265, 269, 300, 339, 355, 415, 422]}, "(ζ, ζ, 0)": {"ζ = 0": [0, 0, 0, 42, 42, 50, 51, 94, 106, 106, 172, 207, 253, 258, 284, 284, 284, 308, 356, 453, 480], "ζ = 1/6*": [62, 71, 79, 98, 100, 106, 111, 123, 135, 138, 177, 186, 236, 263, 276, 277, 286, 335, 348, 415, 432], "ζ = 1/4": [84, 90, 95, 99, 123, 124, 131, 135, 139, 154, 188, 189, 224, 268, 274, 276, 288, 332, 338, 406, 415], "ζ = 1/3*": [86, 100, 100, 114, 124, 125, 126, 152, 152, 155, 189, 189, 221, 268, 271, 281, 281, 328, 330, 407, 407], "ζ = 1/2": [63, 93, 95, 97, 100, 104, 123, 130, 133, 159, 196, 204, 229, 258, 265, 269, 300, 339, 355, 415, 422]}, "(0, 0, ζ)": {"ζ = 0": [0, 0, 0, 42, 42, 50, 50, 94, 106, 106, 173, 207, 253, 253, 284, 284, 284, 284, 324, 480, 481], "ζ = 3/8*": [6, 6, 11, 41, 41, 50, 50, 93, 106, 106, 173, 207, 253, 253, 284, 284, 284, 284, 324, 480, 481], "ζ = 3/4*": [11, 11, 21, 38, 38, 51, 51, 90, 106, 106, 174, 207, 253, 253, 284, 284, 284, 284, 324, 480, 481], "ζ = 9/8*": [14, 14, 28, 36, 36, 52, 52, 87, 106, 106, 175, 207, 253, 253, 284, 284, 284, 284, 324, 480, 481], "ζ = 3/2": [16, 16, 31, 35, 35, 52, 52, 86, 106, 106, 175, 207, 253, 253, 284, 284, 284, 284, 324, 480, 480]}}, "density_of_states": {"bin_width_cm-1": 25, "percent_of_modes": [0, 2, 6, 14, 13, 10, 4, 8, 1, 3, 12, 8, 1, 8, 1, 0, 6, 2, 1, 0]}, "mean_frequency_cm-1": 203, "mean_frequency_by_element_cm-1": {"Mg": 236, "Al": 302, "Se": 146}, "debye_temperature_of_the_mean_frequency_K": 390, "widest_gap_cm-1": 47, "branch_groups": [{"branches": 10, "range_cm-1": [0, 159], "kinetic_energy_percent": {"Se": 85, "Al": 10}}, {"branches": 2, "range_cm-1": [170, 207], "kinetic_energy_percent": {"Se": 91}}, {"branches": 7, "range_cm-1": [221, 359], "kinetic_energy_percent": {"Al": 47, "Mg": 34, "Se": 19}}, {"branches": 2, "range_cm-1": [406, 481], "kinetic_energy_percent": {"Al": 82, "Se": 17}}], "zero_point_energy_meV_per_atom": 37.8, "vibrational_free_energy_meV_per_atom": {"50 K": 37, "100 K": 34, "200 K": 17, "298 K": -11, "600 K": -136, "1000 K": -361}, "vibrational_entropy_J_per_K_mol_atoms": {"50 K": 3.3, "100 K": 10.3, "200 K": 22.3, "298 K": 30.9, "600 K": 47.4, "1000 K": 60.0}, "isochoric_heat_capacity_J_per_K_mol_atoms": {"50 K": 6.6, "100 K": 13.8, "200 K": 20.4, "298 K": 22.6, "600 K": 24.3, "1000 K": 24.7}, "isochoric_specific_heat_at_298_K_J_per_g_K": 0.402, "mean_on_site_force_constant_N_per_m": {"Mg": 88, "Al": 164, "Se": 128}, "rms_displacement_along_one_axis_at_298_K_Å": {"Mg": 0.119, "Al": 0.101, "Se": 0.102}, "rms_displacement_along_one_axis_at_0_K_Å": {"Mg": 0.061, "Al": 0.053, "Se": 0.044}, "rms_displacement_by_axis_at_298_K_Å": {"Mg": {"c": 0.129, "perpendicular to c": 0.114}, "Al": {"c": 0.106, "perpendicular to c": 0.099}, "Se": {"c": 0.104, "perpendicular to c": 0.101}}}, "structure": {"cell": {"a": 3.875, "c": 38.693}, "sites": [["Mg", "3a", 0, 0, 0], ["Al", "6c", 0, 0, 0.2372], ["Se", "6c", 0, 0, 0.1234], ["Se", "6c", 0, 0, 0.2962]], "relaxed_in": "r²SCAN+rVV10", "starting_structure": "a calculated one from the Materials Project"}, "ground_state": {"method": "r²SCAN+rVV10", "program": "dft", "energy_above_hull_meV_per_atom": 23, "magnetic_order": "none"}, "notes_on_the_results": {"notes": ["The optical frequencies at Γ are without the shift of the longitudinal modes, which takes none above the highest.", "The zone's boundary is listed only where a wave doubles the cell. The softest mode there has 81% of its kinetic energy on Se and 11% on Al, and moves the atoms mostly perpendicular to c.", "The remaining notes are on the crystal's structure and ground state.", "The crystal lies 23 meV per atom above another structure of this formula, one built by analogy with a form of ZnAl₂Se₄, in space group I-4."]}, "run_times": {"this_property": ["r²SCAN+rVV10 single point, 9 runs (7 atoms, 128 k-points): 9 to 30 s each on 4 vCPUs (AMD EPYC), summing to 3.7 min.", "r²SCAN+rVV10 single point, 46 runs: from 13 s (14 atoms, 64 k-points) to 32 s (28 atoms, 32 k-points) on 16 vCPUs (AMD EPYC), summing to 17 min.", "r²SCAN DFPT permittivity and Born charges with their ground state (7 atoms, 98 k-points, 392-point k-mesh for the density and further k-points of its own for the field's response): 73 s on 4 vCPUs (AMD EPYC).", "phonopy, phonon spectrum and thermal properties from given force constants (7 atoms): 3 s on 4 vCPUs (AMD EPYC).", "phonopy, phonon density of states from given force constants (7 atoms): 2 s on 4 vCPUs (AMD EPYC).", "phonopy, phonon dispersion from given force constants (7 atoms): 2 s on 4 vCPUs (AMD EPYC).", "Together these used 4.9 vCPU-hours."]}}